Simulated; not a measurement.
{"formula": "MgPt5As", "space_group": "P4/mmm", "property": "shifts of the vibrations at Γ with pressure", "method": {"name": "harmonic modes at Γ, from force constants by perturbation theory in r²SCAN, in cells with 2% less and more volume, with the shape and atoms relaxed", "program": "The DFT code, with our own scripts for the modes and their slopes", "known_error": "In our only test on a metal, Sb, the slope was nearly twice the measured one, while in 14 insulators without moments, half of 62 measured slopes, all under 10 cm⁻¹ per GPa, were met within 0.4."}, "notes": ["A Grüneisen parameter is −d ln ν/d ln V, and a slope is that times the frequency over the bulk modulus, both at zero pressure and 0 K.", "In our tests, two codes' Grüneisen parameters differed by up to 0.15 for lines above 170 cm⁻¹, and mostly by up to 0.4 for those from 90 to 150, and none under 90 was compared. For a line near 90 cm⁻¹ that pressure softens fast, they were −5.9 and −4.4.", "In our tests on 20 non-magnetic metals in r²SCAN, 1.5 times the k-points along each axis changed the highest line's Grüneisen parameter by 3% or less in 18, and by 10 and 14% in the other two.", "The k-points can move a metal's low modes far: in our tests a denser mesh raised one by half in one metal, and made a large imaginary one real in another.", "The values leave out spin–orbit coupling."], "caution": "Some of these results are doubtful; see the notes after them.", "structure": {"cell": {"a": 3.948, "c": 7.126}, "sites": [["Mg", "1a", 0, 0, 0], ["Pt", "1c", 0.5, 0.5, 0], ["Pt", "4i", 0, 0.5, 0.2793], ["As", "1d", 0.5, 0.5, 0.5]], "relaxed_in": "r²SCAN", "starting_structure": "a calculated one from the Materials Project"}, "values": {"highest_mode_slope_cm-1_per_GPa": 2.8, "highest_mode_gruneisen_parameter": 2.1, "least_gruneisen_parameter_of_modes_from_50_cm-1": 2.09, "modes": [{"frequency_cm-1": 73, "symmetry": "Eg", "allowed_in": "Raman", "gruneisen_parameter": 2.3, "slope_cm-1_per_GPa": 0.8, "kinetic_energy_and_motion": "Pt 100%"}, {"frequency_cm-1": 100, "symmetry": "B2u", "allowed_in": "neither Raman nor infrared", "gruneisen_parameter": 2.4, "slope_cm-1_per_GPa": 1.2, "kinetic_energy_and_motion": "Pt 100%"}, {"frequency_cm-1": 104, "symmetry": "Eu", "allowed_in": "infrared", "gruneisen_parameter": 2.5, "slope_cm-1_per_GPa": 1.3, "kinetic_energy_and_motion": "Pt 96%"}, {"frequency_cm-1": 109, "symmetry": "B1g", "allowed_in": "Raman", "gruneisen_parameter": 2.5, "slope_cm-1_per_GPa": 1.4, "kinetic_energy_and_motion": "Pt 100%"}, {"frequency_cm-1": 117, "symmetry": "A1g", "allowed_in": "Raman", "gruneisen_parameter": 2.7, "slope_cm-1_per_GPa": 1.6, "kinetic_energy_and_motion": "Pt 100%"}, {"frequency_cm-1": 125, "symmetry": "Eu", "allowed_in": "infrared", "gruneisen_parameter": 2.4, "slope_cm-1_per_GPa": 1.5, "kinetic_energy_and_motion": "Pt 59%, As 39%"}, {"frequency_cm-1": 155, "symmetry": "A2u", "allowed_in": "infrared", "gruneisen_parameter": 2.6, "slope_cm-1_per_GPa": 2.0, "kinetic_energy_and_motion": "Pt 97%"}, {"frequency_cm-1": 168, "symmetry": "Eg", "allowed_in": "Raman", "gruneisen_parameter": 2.4, "slope_cm-1_per_GPa": 2.0, "kinetic_energy_and_motion": "Pt 100%"}, {"frequency_cm-1": 209, "symmetry": "Eu", "allowed_in": "infrared", "gruneisen_parameter": 2.86, "slope_cm-1_per_GPa": 3.0, "kinetic_energy_and_motion": "As 52%, Pt 46%; stretches Pt–As"}, {"frequency_cm-1": 228, "symmetry": "A2u", "allowed_in": "infrared", "gruneisen_parameter": 2.77, "slope_cm-1_per_GPa": 3.1, "kinetic_energy_and_motion": "As 90%; stretches Pt–As"}, {"frequency_cm-1": 262, "symmetry": "Eu", "allowed_in": "infrared", "gruneisen_parameter": 2.09, "slope_cm-1_per_GPa": 2.7, "kinetic_energy_and_motion": "Mg 92%"}, {"frequency_cm-1": 268, "symmetry": "A2u", "allowed_in": "infrared", "gruneisen_parameter": 2.1, "slope_cm-1_per_GPa": 2.8, "kinetic_energy_and_motion": "Mg 93%"}], "bulk_modulus_GPa": 202, "percent_change_of_axes_for_1_percent_of_volume": {"a": 0.31, "c": 0.38}}, "ground_state": {"method": "r²SCAN", "program": "dft", "energy_above_hull_meV_per_atom": 0, "magnetic_order": "none"}, "notes_on_the_results": {"notes": ["If it's really a metal, free electrons largely hide the infrared lines.", "A separate calculation of its harmonic spectrum, by frozen waves, found no imaginary mode at its own wavevectors."]}, "run_times": {"this_property": ["r²SCAN relaxation in a fixed cell, 5 runs (7 atoms, 810 k-points): from 7 s (1 step) to 11 s (3 steps) on 16 vCPUs, summing to 48 s.", "r²SCAN DFPT Γ-point phonons with their ground state, 3 runs (7 atoms, 810 k-points): 7.4 to 7.6 min each on 16 vCPUs (AMD EPYC), summing to 23 min.", "Together these used 6.2 vCPU-hours."]}}